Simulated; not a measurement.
{"formula": "ScMgRhGa", "space_group": "F-43m", "property": "plasma frequency and Fermi velocity", "method": {"name": "r²SCAN", "program": "The DFT code and BoltzTraP2 26.3.1", "known_error": "In our tests on 28 metals, its plasma frequencies missed the measured ones by 13% in the median and were mostly too high, most of all in the magnets Fe and FeSn, at 1.7 and 2.6 times the measured."}, "notes": ["BoltzTraP2 interpolated the bands from 120 irreducible k-points. The sums over the Fermi surface are at 300 K, without spin–orbit coupling. The plasma frequency is Drude's, unscreened. All electrons are taken to have one mean free path λ, which isn't calculated. Correlations that make electrons heavier are left out."], "structure": {"cell": {"a": 6.444}, "sites": [["Sc", "4a", 0, 0, 0], ["Mg", "4b", 0.5, 0.5, 0.5], ["Rh", "4c", 0.25, 0.25, 0.25], ["Ga", "4d", 0.75, 0.75, 0.75]], "relaxed_in": "r²SCAN", "starting_structure": "a calculated one from the Alexandria database"}, "values": {"plasma_frequency_eV": 6.05, "rms_fermi_velocity_1e5_m_per_s": 7.03, "resistivity_times_mean_free_path_1e-16_ohm_m2": 9.55}, "ground_state": {"method": "r²SCAN", "program": "dft", "energy_above_hull_meV_per_atom": 114, "magnetic_order": "none"}, "notes_on_the_results": {"notes": ["On their own k-mesh, these sums have 0.47 states per eV and atom at the Fermi level."]}, "run_times": {"this_property": ["r²SCAN single point with band energies, 3 runs (4 atoms, 9×9×9 k-mesh): from 10 s (bands at 47 k-points) to 20 s (bands at 120 k-points) on 4 vCPUs (Intel Xeon), summing to 48 s.", "BoltzTraP2, band interpolation and Boltzmann transport, 2 runs (4 atoms, 3 bands): 8 s (47 irreducible k-points) and 9 s (120 irreducible k-points) on 4 vCPUs (AMD EPYC).", "Together these used 4.3 vCPU-minutes."]}}